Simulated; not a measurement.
{"formula": "LaPt2As2", "space_group": "I4/mmm", "property": "Bader charges", "method": {"name": "r²SCAN, with Bader's analysis of the density", "program": "our DFT code", "known_error": "In our tests on over 100 crystals, our DFT code's and VASP's mean charges of an element differed by 0.01 e in the median, and by about 0.3 e at most, in perchlorates, where our DFT code's match a calculation with all the electrons."}, "notes": ["A Bader charge is not an oxidation state: in a salt it's usually smaller, and in an alloy it also counts how the atoms share the space.", "Our own script averages the atoms' charges, and gives any maximum of the density on a bond between two like atoms of a non-metal or metalloid to those atoms.", "Electrons between the atoms, as in an electride, count as an atom's unless the density has a maximum there.", "The values leave out spin–orbit coupling."], "caution": "The crystal's structure or ground state is in some doubt; see the notes after the results.", "structure": {"cell": {"a": 4.588, "c": 9.605}, "sites": [["La", "2a", 0, 0, 0], ["Pt", "4e", 0, 0, 0.3583], ["As", "4d", 0, 0.5, 0.25]], "relaxed_in": "r²SCAN", "starting_structure": "a calculated one from the Alexandria database"}, "values": {"mean_charges_e": {"La": 1.71, "Pt": -0.78, "As": -0.07}, "mean_basin_volumes_Å3": {"La": 21.6, "Pt": 22.0, "As": 17.8}}, "ground_state": {"method": "r²SCAN", "program": "our DFT code", "energy_above_hull_meV_per_atom": 121, "magnetic_order": "none"}, "notes_on_the_results": {"notes": ["The remaining notes are on the crystal's structure and ground state.", "Another structure of this formula, one built by analogy with a form of LaNi₂As₂, in space group P4/nmm, lies 51 meV per atom below the crystal."]}, "run_times": {"this_property": ["Our DFT code, r²SCAN single point with Bader charges (5 atoms, 864 k-points): 23 s on 4 vCPUs (Intel Xeon)."]}}